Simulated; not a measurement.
{"conductor": "Zr3Al (L12)", "grain_boundary": "asymmetric 48.2° boundary (5 -7 1)/(-1 -1 1) (Σ15)", "series": ["Asymmetric high-angle grain boundaries in Zr3Al (L12)", "The asymmetric 48.2° boundary (5 -7 1)/(-1 -1 1) (Σ15) in cubic conductors"], "method_of_the_energies": "Plane-wave PAW DFT in our DFT code, at 0 K, without vibrations or spin–orbit coupling. The periodic cell has 240 atoms, and two boundaries about 15 Å apart, which an inversion makes alike. r²SCAN relaxed its atoms (to 0.015 eV/Å, on a coarser mesh, and without the program's test for saddles) and its third vector. The energies are single points on a mesh of 14 k-points in the whole zone, in a single layer along the normal, with a Gaussian smearing of 0.15 eV extrapolated to none, and with the search for lower electronic states on. Those in PBEsol and RPBE are on r²SCAN's structures, scaled evenly to each method's own bulk volume. The plane waves fade out smoothly around 450 eV in r²SCAN, 450 eV in PBEsol and 450 eV in RPBE. The boundary's energy is the excess over the perfect crystal, on the same k-points in the plane, so that much of their error cancels.", "method_of_the_resistance": "Landauer transmission at zero bias between two semi-infinite perfect crystals, from plane-wave PAW DFT in our DFT code, in r²SCAN, PBEsol and LAK (the meta-GGA of Lebeda, Aschebrock and Kümmel), all on one structure. The junction's potential comes from a slab of 360 atoms, with about 15 Å or more of each crystal, k-points that span 38 Å or more, a Gaussian smearing of 0.1 eV and no search for lower electronic states. Each crystal's potential comes from a bulk run of its own. The plane waves fade out smoothly around 300 eV in r²SCAN, 300 eV in PBEsol and 570 eV in LAK. The conductance per area, G, is averaged over the electrons' energies at 300 K, with the atoms at rest, and is summed over 32 inequivalent k-points in r²SCAN, on a fixed mesh of 10×6. With G₁ and G₂ the perfect crystals' ballistic conductances, the specific resistance is 1/G − (1/G₁ + 1/G₂)/2, a formula that takes the arriving electrons' directions to be randomised. 1 fΩ m² is 10⁻¹⁵ Ω m². The junction is one boundary of the periodic cell, cut midway to the next on each side, and not relaxed again. The program's second, refined self-consistent run was left out.", "structure_found_by": "Learned potentials only proposed the structures. 4 independent searches, and one more from their best, made 14,153 trials on the learned NEP89 and PET-MAD-XS, many with annealing, that varied the grains' slide and the boundary's number of atoms, and exchanged unlike atoms, at the crystal's own composition. The learned PET-MAD ranked the best, and another learned potential annealed the lowest again. r²SCAN relaxed 18 candidates, and this is the lowest that ended soundly, as the relaxation's mesh ranked them. No larger repeat was tried, and the search kept the boundary to a layer about 10 Å thick.", "tests": "These tests began from our usual meshes, which have a single layer of k-points along the normal. We tested one randomly drawn high-angle boundary in each of nine conductors, in r²SCAN. Grains about 1.7 times as thick changed the energy by at most 3%. Outside MoSi2, they changed the resistance by 4% in Cu and by under 2% in the rest. In six, 18 Å of each crystal in place of 11, and a finer sum over k-points, each changed the resistance by under 1%. MoSi2's changed by 7% with a longer slab and by 2% with a finer sum. Searches twice as long, from other seeds, changed the energy by at most 1.9% for eight boundaries in elemental metals and eight in compounds, but two of their resistances by 5 and 9%. For one boundary each in CoAl, RhAl, IrAl, NiSi and NiSi2, 22 Å of each crystal in place of 15 changed the resistance by at most 0.4%, though a crystal's potential had strayed by up to 0.5 eV. On 15 ordered grain boundaries in 11 conductors, 25 Å of each crystal in the slab changed the resistance by at most 0.5%. As a second code, SIESTA with TBtrans repeated 21 of our smaller general boundaries and faults in PBEsol, on the same structures and by the same formula. Of those, 9 had guests, and all were drawn at random. Our DFT code's whole resistance differed from SIESTA's by a median 0.9%, and by at most 19%.", "lab_check": "We found no usable measurement of the resistance of a boundary or fault in such a compound. On elemental metals' clean boundaries this method missed its lab check, as in earlier studies, since real polycrystals resisted up to several times as much. These energies haven't been compared with measurements.", "geometry": {"chosen": "At random, from the boundaries with unlike planes on the two sides that fit a small periodic cell, are turned by over 15° and lie over 10° from a symmetric one, leaving out those near Σ3 to Σ11. It stands for a general boundary, but isn't a draw from a real film's.", "lower grain": {"plane": "(5 -7 1)", "along_x": "[-1 -1 -2]"}, "upper grain": {"plane": "(-1 -1 1)", "along_x": "[-1 -1 -2]"}, "disorientation_deg": 48.2, "that_smallest_equivalent_rotation's_axis_from_the_boundary's_normal_deg": 39, "sigma": 15, "largest_strain_of_either_grain_in_the_plane_percent": 0.0, "r²SCAN_lattice_constants_A": [4.377, 4.377, 4.377]}, "energy_J_m2": {"r²SCAN": 0.86, "PBEsol": 0.9, "RPBE": 0.8}, "resistance": {"r²SCAN": {"specific_resistance_fOhm_m2": 2.73, "conductance_per_fOhm_m2": 0.2122, "perfect_crystal's_ballistic_conductance_per_fOhm_m2": {"lower grain": 0.515, "upper grain": 0.496}, "percent_of_channels_reflected": {"lower grain": 58.8, "upper grain": 57.2}, "percent_that_must_reflect_for_want_of_a_channel_at_the_same_wavevector_of_this_cell": {"lower grain": 6.0, "upper grain": 3.0}, "change_in_the_resistance_on_every_other_k_point_percent": 2.4}, "PBEsol": {"specific_resistance_fOhm_m2": 2.72, "conductance_per_fOhm_m2": 0.2119, "perfect_crystal's_ballistic_conductance_per_fOhm_m2": {"lower grain": 0.51, "upper grain": 0.49}, "percent_of_channels_reflected": {"lower grain": 58.4, "upper grain": 56.7}, "percent_that_must_reflect_for_want_of_a_channel_at_the_same_wavevector_of_this_cell": {"lower grain": 7.0, "upper grain": 4.0}, "change_in_the_resistance_on_every_other_k_point_percent": 2.5}, "LAK": {"specific_resistance_fOhm_m2": 2.73, "conductance_per_fOhm_m2": 0.2138, "perfect_crystal's_ballistic_conductance_per_fOhm_m2": {"lower grain": 0.523, "upper grain": 0.505}, "percent_of_channels_reflected": {"lower grain": 59.2, "upper grain": 57.7}, "percent_that_must_reflect_for_want_of_a_channel_at_the_same_wavevector_of_this_cell": {"lower grain": 7.0, "upper grain": 4.0}, "change_in_the_resistance_on_every_other_k_point_percent": 2.4}}, "its_range_across_methods_as_percent_of_their_mean": 0.5, "resistivity_that_one_such_boundary_across_a_line_every_10_nm_would_add_uOhm_cm": {"r²SCAN": 27.3, "PBEsol": 27.2, "LAK": 27.3}, "resistance_over_that_of_a_wall_that_scatters_every_electron_at_random": {"r²SCAN": 1.4, "PBEsol": 1.4, "LAK": 1.4}, "copper_by_the_same_methods": {"of": "the same boundary", "specific_resistance_fOhm_m2": {"r²SCAN": 0.229, "PBEsol": 0.229, "LAK": 0.236}, "this_one's_over_that": {"r²SCAN": 12, "PBEsol": 12, "LAK": 12}}, "another_form_of_this_boundary": {"about": "In r²SCAN, the next form, as the relaxation's mesh ranked them.", "energy_J_m2": 0.89, "specific_resistance_fOhm_m2": 2.82}, "the_boundary": {"about": "In r²SCAN, against the perfect crystal with as many atoms. An atom is disturbed if its dozen or so nearest neighbours lie, as a root mean square, over 0.31 Å from their places on either side, where one of the wrong element counts as missing.", "repeat's_area_A2": 165.9, "excess_volume_A3_per_A2": 0.13, "disturbed_atoms_per_nm2": 27.7, "thickness_of_their_layer_A": 7.2, "change_in_pairs_within_3.74_A_per_nm2": {"Al–Al": 2.4, "Al–Zr": -11.4, "Zr–Zr": 6.6}, "shortest_distances_A": {"Al–Al": {"here": 2.64, "in_the_bulk": 4.38}, "Al–Zr": {"here": 2.78, "in_the_bulk": 3.1}, "Zr–Zr": {"here": 2.77, "in_the_bulk": 3.1}}, "roomiest_hole's_distance_to_its_atoms_A": {"here": 2.25, "in_the_bulk": 2.19}}, "structure": {"repeat_in_the_plane_A": [[10.7225, 0.0, 0.0], [5.3612, 15.4766, 0.0]], "lower_crystal": {"fills_the_heights_below_A": 0.0, "vectors_A": [[-10.7225, 0.0, 0.0], [5.3613, -15.4766, 0.0], [-3.5742, -2.4763, 0.5055]], "atoms_A": [["Zr", 1.787, 0.619, -3.286], ["Zr", 2.681, 3.405, -2.275], ["Zr", 1.787, 1.238, -0.253], ["Al", 4.468, 0.929, -1.769]]}, "atoms_between_A": [["Zr", 14.298, 14.258, 0.188], ["Zr", 8.938, 14.237, 0.243], ["Zr", 11.623, 6.511, 0.269], ["Al", 6.243, 6.493, 0.3], ["Zr", 10.752, 11.747, 0.705], ["Zr", 5.385, 11.756, 0.753], ["Zr", 8.009, 4.007, 0.801], ["Al", 2.667, 4.013, 0.806], ["Zr", 7.143, 9.272, 1.212], ["Zr", 12.518, 9.285, 1.233], ["Al", 9.836, 1.548, 1.274], ["Zr", 4.477, 1.57, 1.297], ["Al", 11.637, 14.55, 1.747], ["Zr", 6.237, 14.529, 1.765], ["Zr", 3.563, 6.797, 1.777], ["Zr", 8.917, 6.819, 1.791], ["Zr", 13.448, 12.103, 2.177], ["Al", 8.069, 12.073, 2.25], ["Zr", 10.714, 4.362, 2.252], ["Zr", 5.326, 4.349, 2.367], ["Zr", 9.826, 9.58, 2.713], ["Al", 4.466, 9.572, 2.775], ["Zr", 7.174, 1.824, 2.801], ["Zr", 1.8, 1.856, 2.881], ["Zr", 8.934, 14.85, 3.258], ["Zr", 14.335, 14.851, 3.301], ["Al", 11.593, 7.112, 3.309], ["Zr", 6.231, 7.065, 3.385], ["Zr", 10.791, 12.399, 3.727], ["Zr", 2.644, 4.645, 3.786], ["Al", 8.025, 4.631, 3.805], ["Zr", 5.4, 12.336, 3.805], ["Zr", 7.113, 9.889, 4.154], ["Zr", 12.496, 9.901, 4.196], ["Zr", 9.883, 2.235, 4.236], ["Al", 4.477, 2.165, 4.318], ["Zr", 11.612, 15.142, 4.748], ["Zr", 3.53, 7.438, 4.75], ["Zr", 8.924, 7.444, 4.838], ["Al", 6.264, 15.178, 4.897], ["Al", 13.486, 12.69, 5.244], ["Zr", 8.126, 12.666, 5.274], ["Zr", 10.708, 5.015, 5.335], ["Zr", 5.296, 4.873, 5.718], ["Al", 9.871, 10.192, 5.726], ["Zr", 4.457, 10.026, 5.872], ["Zr", 7.307, 2.463, 5.878], ["Zr", 1.978, 2.5, 6.178], ["Zr", 11.614, 7.769, 6.306], ["Zr", 14.314, 15.387, 6.325], ["Zr", 8.872, 15.332, 6.337], ["Al", 6.227, 7.628, 6.432], ["Al", 2.617, 5.369, 6.605], ["Zr", 8.059, 5.245, 6.663], ["Zr", 5.412, 12.91, 6.678], ["Zr", 10.907, 12.904, 6.765], ["Zr", 7.243, 10.339, 6.906], ["Al", 4.708, 2.318, 6.944], ["Zr", 12.521, 10.572, 7.049], ["Al", 9.957, 2.706, 7.063], ["Zr", 6.15, 15.401, 8.214], ["Zr", 9.056, 7.57, 8.302], ["Zr", 11.502, 15.411, 8.361], ["Zr", 3.609, 7.407, 8.399], ["Zr", 13.95, 13.435, 8.641], ["Zr", 9.302, 10.456, 8.821], ["Zr", 11.64, 5.767, 8.829], ["Al", 6.267, 5.949, 8.866], ["Zr", 8.724, 13.602, 8.897], ["Zr", 6.514, 3.009, 8.945], ["Zr", 3.672, 4.27, 8.981], ["Zr", 3.351, 1.169, 9.084], ["Al", 11.667, 2.775, 9.09], ["Zr", 3.851, 10.494, 9.11], ["Al", 11.759, 8.822, 9.15], ["Zr", 6.431, 8.943, 9.153], ["Zr", 8.893, 1.152, 9.175], ["Al", 6.4, 11.934, 9.195], ["Zr", 9.047, 4.294, 9.255], ["Zr", 11.663, 11.885, 9.45], ["Zr", 5.401, 13.662, 11.285], ["Al", 2.728, 5.889, 11.354], ["Zr", 5.406, 1.27, 11.38], ["Zr", 5.358, 7.433, 11.403], ["Zr", 8.075, 5.95, 11.432], ["Zr", 10.741, 7.348, 11.448], ["Zr", 10.803, 1.188, 11.472], ["Al", 8.175, 8.968, 11.485], ["Zr", 5.469, 4.337, 11.493], ["Zr", 10.697, 13.688, 11.508], ["Al", 8.072, 15.112, 11.509], ["Zr", 13.533, 8.957, 11.516], ["Zr", 13.411, 15.076, 11.523], ["Zr", 10.796, 4.323, 11.545], ["Zr", 8.207, 11.991, 11.55], ["Al", 8.106, 2.76, 11.562], ["Al", 13.565, 12.043, 11.571], ["Zr", 2.747, 2.818, 11.587], ["Zr", 5.483, 10.511, 11.678], ["Zr", 10.854, 10.475, 11.693], ["Zr", 4.545, 5.85, 13.955], ["Zr", 7.2, 7.392, 13.96], ["Zr", 7.215, 13.591, 13.965], ["Zr", 12.567, 7.37, 13.965], ["Al", 15.271, 15.127, 13.967], ["Zr", 7.218, 1.193, 14.004], ["Al", 9.883, 5.845, 14.005], ["Al", 4.56, 2.757, 14.011], ["Zr", 4.574, 12.077, 14.014], ["Zr", 9.899, 8.925, 14.022], ["Zr", 9.936, 15.134, 14.026], ["Al", 4.557, 8.945, 14.036], ["Zr", 1.868, 4.297, 14.046], ["Zr", 9.953, 2.733, 14.05], ["Zr", 7.252, 4.308, 14.053], ["Zr", 1.879, 1.189, 14.066], ["Zr", 12.589, 13.558, 14.07], ["Al", 9.932, 12.054, 14.077], ["Zr", 7.286, 10.504, 14.111], ["Zr", 12.644, 10.451, 14.117]], "upper_crystal": {"fills_the_heights_above_A": 15.29, "vectors_A": [[-5.3612, -3.0953, 0.0], [0.0, -6.1906, 0.0], [1.7871, 3.0953, 2.5273]], "atoms_A": [["Zr", 12.588, 7.403, 14.026], ["Zr", 13.481, 8.951, 11.499], ["Zr", 12.588, 10.498, 14.026], ["Al", 15.269, 8.951, 14.026]]}}, "run_times": ["r²SCAN relaxation of the bulk, in our DFT code (4 atoms): 8 s on one H100.", "search for the boundary's low forms, on the learned potentials NEP89, PET-MAD-XS and PET-MAD, 5 runs: 5,804 to 5,867 s each on 32 vCPUs (AMD EPYC).", "anneals by molecular dynamics, and relaxations with a learned potential, and not DFT, 3 runs (240 to 256 atoms): 666 to 773 s each on one shared H100.", "r²SCAN relaxation of a form of the boundary, in our DFT code, 18 runs (240 to 256 atoms): 15 to 30 s each on one H100.", "r²SCAN single points of the grains' perfect crystals, in our DFT code, 2 runs (4 atoms): 7 to 15 s each on one H100.", "r²SCAN single point of the bicrystal, in our DFT code, 2 runs (240 atoms): 117 to 123 s each on one H100.", "PBEsol relaxation of the bulk, in our DFT code (4 atoms): 8 s on one H100.", "PBEsol single point of the bicrystal, in our DFT code (240 atoms): 53 s on one H100.", "PBEsol single points of the grains' perfect crystals, in our DFT code (4 atoms): 17 s on one H100.", "RPBE relaxation of the bulk, in our DFT code (4 atoms): 7 s on one H100.", "RPBE single point of the bicrystal, in our DFT code (240 atoms): 57 s on one H100.", "RPBE single points of the grains' perfect crystals, in our DFT code (4 atoms): 18 s on one H100.", "r²SCAN transmission in our DFT code, 2 runs (360 atoms): 210 to 217 s each on one H100.", "PBEsol transmission in our DFT code (360 atoms): 209 s on one H100.", "LAK transmission in our DFT code (360 atoms): 856 s on one H100."]}